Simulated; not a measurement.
{"formula": "Cs5As2Br12", "space_group": "R-3m", "property": "lattice thermal conductivity", "of": {"temperature_K": 600}, "method": {"name": "the phonons' Boltzmann equation with three-phonon, four-phonon and isotope scattering but none by electrons, and wave-like tunnelling between branches, on forces from r²SCAN+rVV10", "program": "The DFT code, phono3py 4.13 and FourPhonon 1.3, with our own scripts for the force constants", "known_error": "In our tests near 300 K, some in PBEsol, crystals that were too anharmonic for this method or had imaginary modes came out at 0.3 to 4 times the measured value."}, "notes": ["The crystal is taken as perfectly ordered, and any mixing of its elements on one kind of site, as in a solid solution, would usually lower the conductivity, and greatly if their masses differ widely.", "An element's sites are numbered in the order in which the structure lists them.", "The supercells' electrons are smeared by 0.2 eV, which weakens any anomaly that comes from the Fermi surface.", "Wavevectors q are in the reciprocal axes of the conventional cell."], "caution": "Some of these results are doubtful; see the notes after them.", "structure": {"cell": {"a": 7.571, "c": 44.367}, "sites": [["Cs", "3a", 0, 0, 0], ["Cs", "6c", 0, 0, 0.2015], ["Cs", "6c", 0, 0, 0.4012], ["As", "6c", 0, 0, 0.0979], ["Br", "18h", 0.1602, 0.8398, 0.1311], ["Br", "18h", 0.1665, 0.8335, 0.7296]], "relaxed_in": "r²SCAN+rVV10", "starting_structure": "a calculated one from the Alexandria database"}, "values": {"conductivity_W_per_m_K": null}, "ground_state": {"method": "r²SCAN+rVV10", "program": "dft", "energy_above_hull_meV_per_atom": 50, "magnetic_order": "none"}, "notes_on_the_results": {"notes": ["The conductivity isn't settled, since in displacements as large as thermal motion's at 600 K the cubic forces are 39.8% of the harmonic ones, and we trust force constants of the lattice at rest only up to 30%. The fitted force constants give no imaginary phonon.", "Its phonons' widths are on average 17.0% of their frequencies, counting none as over 100%, where we trust this perturbation theory only up to 8%. Without four-phonon scattering, whose calculated rates are unsure once they are so high, the mean width would be 11.3%. The solution itself came to 0.21 W/(m K), as a mean over directions. That and the figures below may be far off, and count as no values. In our tests, crystals that were too anharmonic mostly came out at 0.4 to 0.9 times their measured conductivities, but CuI at 4 times. The force constants were fitted to the forces in 74 randomly displaced supercells, without the long-range forces of Born charges, which need a gap.", "By direction, the solution came to 0.22 W/(m K) in the plane of a and b, and 0.20 along c.", "In r²SCAN+rVV10 the crystal has no gap, or one of under 0.1 eV. Heat that electrons carry, which is most of a good metal's, is left out, and so is their scattering of phonons. In our test, InAs, InSb and black phosphorus, whose calculated gaps are under 0.1 eV, came within 13% of their measured conductivities. Cu, TiC and θ-TaN came within 15% of the lattice's part in published calculations that have that scattering, but W was 4 times as high. Al was about 2 to 3.5 times as high as published even without it. TiN, HfN, TaC and NbC, which were checked for their high values, were 4 to 9 times as high as published lattice parts.", "The heat capacity is 1.07 MJ/(m³ K). In displacements as large as classical thermal motion's, the cubic forces are 40% of the harmonic ones. The strongest bonds set that figure, which says little of a loosely held atom. Over all the modes, most of which carry little heat, the phonons' widths are on average 17.0% of their frequencies, and would be 11.3% without four-phonon scattering. Four-phonon collisions make 18% of the scattering of those that carry the heat.", "Half of the heat is carried by phonons below 18 cm⁻¹, and nine tenths below 55, in a spectrum that reaches 216 and whose widest gap runs from 157 to 171. Half is carried by free paths of over 4.1 nm, in modes that hold 0.67% of the heat capacity. Half is carried by phonons that are faster than 1.2 km/s, and half by those that live longer than 3.2 ps. These medians follow whichever modes still carry the heat, so more scattering can raise them.", "By frequency, in steps of 20 cm⁻¹ from zero, the shares of the heat are 60, 26, 4, 1, 0, 0, 1, 1 and 2%, with 4% above 180. By branch, counted from the lowest at each wavevector, the first 6 carry 24, 21, 24, 4, 8 and 2%, and the other 51 together 17%.", "These are the 8 modes with the largest shares of the heat on this mesh of 441 wavevectors, each with its number of equivalent wavevectors, its frequency, speed and lifetime, and their joint share: branch 3 at q = (0, 0, 1/3), ×2, 6 cm⁻¹, 2.3 km/s, 58 ps, 4.7%; branch 1 at q = (0, 1/7, 1/3), ×6, 10 cm⁻¹, 1.4 km/s, 11 ps, 3.4%; branch 1 at q = (1/7, 0, 1/3), ×6, 9 cm⁻¹, 1.4 km/s, 11 ps, 3.2%; branch 3 at q = (1/7, 0, 0), ×6, 17 cm⁻¹, 2.3 km/s, 3.5 ps, 3.1%; branch 3 at q = (1/7, 0, 1/3), ×6, 18 cm⁻¹, 2.2 km/s, 3.5 ps, 2.7%; branch 2 at q = (1/7, 0, 0), ×6, 10 cm⁻¹, 1.3 km/s, 9.3 ps, 2.6%; branch 3 at q = (0, 1/7, 1/3), ×6, 17 cm⁻¹, 2.2 km/s, 3.5 ps, 2.5%; branch 1 at q = (1/7, 0, 0), ×6, 8 cm⁻¹, 1.1 km/s, 10 ps, 2.2%. The modes nearest Γ also stand for the longer waves that the mesh misses, so their shares, and those of the lowest frequencies, depend on the mesh. The four-phonon rates are sampled at random, so the lifetime and share of a mode that is scattered mostly that way can be far off.", "It would be 11% higher without four-phonon scattering, the same with one isotope of each element, and the same by relaxation times. Tunnelling between modes gives 54% of it, or 0.12 W/(m K), which is left out of the shares of the heat above. Our own correction for the longest sound waves, which phono3py's mesh samples poorly, gives 3% of the conductivity. In grains of 100 nm, whose walls scatter every phonon, it is 0.21 W/(m K), or 100% as much. That includes 0.12 W/(m K) of tunnelling, which was calculated again with the walls' scattering added to the modes' widths. Of the heat in those grains, tunnelling aside, half is carried below 18 cm⁻¹ and nine tenths below 63, and the lowest three branches carry 66%. With tunnelling, the conductivity within such a grain is 0.22 W/(m K) along a, 0.22 along b and 0.19 along c. Tunnelling isn't calculated again for the mean values without four-phonon scattering and with one isotope of each element, but is held at 0.12 W/(m K).", "By the fitted force constants, the lowest optical mode at Γ is 21 cm⁻¹, moving the atoms mostly perpendicular to c, with 58% of its kinetic energy on Br (29% on Br2 and 29% on Br1), 32% on Cs (21% on Cs3 and 10% on Cs2) and 10% on As; and the lowest mode of the waves that double the cell, at q = (0, 0, 3/2), is 9 cm⁻¹, moving the atoms mostly perpendicular to c, with 58% of its kinetic energy on Br (35% on Br1 and 23% on Br2) and 33% on Cs (18% on Cs2 and 15% on Cs3). Under 40 cm⁻¹ the fit can be off by tens of cm⁻¹, and can hide a weak instability. A mode can be low because its atoms are heavy, so these shares needn't show which atom is held most loosely.", "At 600 K its phonons are strongly damped. Heat then also shifts their frequencies, which is left out, and can change the value by a third or more.", "A separate calculation of its harmonic spectrum, by frozen waves, found no imaginary mode at its own wavevectors.", "The remaining notes are on the crystal's structure and ground state.", "The crystal's relaxation began in space group C2/m with 19 atoms in the primitive cell, and ended within 0.03 Å of the higher symmetry of space group R-3m.", "In our runs, under 1% of the halogen-rich crystals that began from a measured structure were metals without moments. So the real crystal may distort, split its valences or take moments, and have a gap, though HSE06 seldom opened one in such a metal's own structure."]}, "run_times": {"this_property": ["Drawing of randomly displaced supercells: 1 s on 4 vCPUs (AMD EPYC).", "r²SCAN+rVV10 single point, 78 runs: from 13 s (57 atoms, 2×2×2 k-mesh) to 3.3 min (95 atoms, 16 k-points) on 16 vCPUs, summing to 91 min.", "phono3py and FourPhonon, phonon Boltzmann transport with three-phonon scattering and randomly sampled four-phonon processes, after a fit of force constants to given forces (19 atoms, 441 three-phonon q-points): 7.0 min on 16 vCPUs (AMD EPYC).", "Together these used 26 vCPU-hours."]}}